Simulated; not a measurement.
{"formula": "Rb2LaPrO4", "space_group": "P2/m", "property": "refractive index and optical absorption", "method": {"name": "r²SCAN by independent particles, moved to HSE06's gap, without excitons, local fields, phonons or spin–orbit coupling", "program": "our DFT code", "known_error": "We have no test with 4f electrons held in the core, and in our tests on 54 other crystals with direct gaps over 1.2 eV, it missed the refractive index measured below the gap by 3% on average."}, "notes": ["The 4f electrons of Pr are held in the core, so every transition from or to them is missing, and the real crystal can absorb light below these onsets. r²SCAN misplaces the f levels of La, so the transitions from or to them are unreliable.", "Coordinates of k are in the reciprocal axes of the conventional cell.", "The remaining notes are on the crystal's structure and ground state.", "Pr is calculated as trivalent, with its 4f electrons held in the core, so their moment and levels are left out. Its PAW file is pslibrary's, regenerated with an added f projector that was set by agreement with VASP.", "Pr's filled 4f level can really lie above the anions' bands, and narrow the gap greatly.", "The gap in r²SCAN is usually too narrow, unless a real 4f level lies inside it."], "structure": {"cell": {"a": 6.428, "b": 3.711, "c": 6.897, "beta": 108.1}, "sites": [["Rb", "1a", 0, 0, 0], ["Rb", "1e", 0.5, 0.5, 0], ["La", "1f", 0, 0.5, 0.5], ["Pr", "1g", 0.5, 0, 0.5], ["O", "2m", 0.2293, 0, 0.6827], ["O", "2n", 0.2737, 0.5, 0.3162]], "relaxed_in": "r²SCAN", "starting_structure": "a calculated one from the Alexandria database"}, "values": {"refractive_index_at_long_wavelengths": 1.85, "electronic_permittivity": 3.43, "refractive_index_at_589_nm": 1.89, "refractive_index_at_589_nm_by_polarisation": {"perpendicular to the ab plane": 1.83, "along b": 1.92, "along a": 1.92}, "birefringence_at_long_wavelengths": 0.084, "birefringence_at_589_nm": 0.092, "abbe_number": 35, "onset_of_direct_absorption_at_1_per_μm_eV": 4.83, "onset_above_band_gap_eV": 0.13, "onset_of_direct_absorption_at_10_per_μm_eV": 5.34, "direct_absorption_at_589_nm_per_μm": 0, "efficiency_of_an_ideal_solar_cell_0.5_μm_thick_by_direct_absorption_percent": 0.0}, "ground_state": {"method": "r²SCAN", "program": "our DFT code", "energy_above_hull_meV_per_atom": 0, "magnetic_order_without_4f_moments": "none"}, "notes_on_the_results": {"notes": ["Every transition is moved up by 0.99 eV, which makes the least direct gap 4.69 eV, as in HSE06. That is also its band gap.", "The transition across r²SCAN's least direct gap, at the zone-boundary point k = (0.5, 0.5, −0.5), is weak: its Kane energy 2|p|²/m is 0.19 eV, as a mean over polarisations. The first transition at that point whose mean Kane energy is 1 eV or more lies 2.60 eV higher.", "Some polarisation reaches 1 per μm at 4.78 eV, and at 4.94 eV all of them do, a spread of 0.16 eV. The first polarisation lies along a and the last nearly perpendicular to the ab plane, 84° apart.", "Up to 12 eV, the mean ε₂, smoothed by 0.1 eV, has peaks of 3.9 at 7.5 eV and 4.9 at 9.8 eV.", "The onsets share the error of HSE06's gap. In our tests on crystals other than halides to which it gave 4 to 6 eV, HSE06 missed 14 measured band gaps by 0.4 eV on average, nearly always too narrow, and 28 edges of absorption by as much, either way."]}, "run_times": {"this_property": ["Our DFT code, HSE06 single point with band energies (8 atoms, 45 k-points, bands at 8 k-points): 65 s on 16 vCPUs (Intel Xeon).", "Our DFT code, r²SCAN single point with independent-particle optics (8 atoms, 120 k-points, 60-point k-mesh for the optics, 80 bands, k·p interpolation between the k-points): 32 s on 4 vCPUs (Intel Xeon).", "Our DFT code, r²SCAN single point with independent-particle optics (8 atoms, 120 k-points, 1 k-point for the optics, 34 empty bands): 12 s on 4 vCPUs (Intel Xeon).", "Together these used 20 vCPU-minutes."]}}